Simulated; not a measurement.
{"material": "amorphous SiO₂/largely crystalline HfO₂ with an oxide layer of 50% Hg and 50% Ta", "family": "dipole layers between amorphous silica and largely crystalline hafnia", "design": {"dopant": "Hg", "codopant": "Ta", "share": 50}, "added_cations_1e14_per_cm2": {"Hg": 3.63, "Ta": 3.63}, "method": "Learned potentials made this structure. NEP89 quenched the two films, and PET-MAD relaxed them, and then, with every mass set to 25 u, melted the middle of the stack at 5000 K, held it at 3200 K for 4.5 ps, cooled it to 1400 K in 9 ps and then to 100 K, and relaxed it. r²SCAN at 500 eV (PAW, Γ point, dipole correction) then relaxed it for up to 12 steps, towards 0.12 eV/Å. Atoms tagged 0 stayed where the potentials put them, and those tagged 2 moved as one body. The undoped stacks' and crystalline oxides' values were calculated beforehand in the DFT code, with the same PAW files. A threshold shift is the vacuum step of a blank, which is the same stack with a layer of HfO₂, less this stack's.", "check_against_measurements": "This method missed its check: for six elements, differences between mean shifts were 0.32 V off, where 0.25 was allowed and predicting no change gives 0.44. That supports a large change's direction, and not its size. The other quantities are unchecked. No measured shift was compared for Hg.", "limits": "There is no silicon channel, gate metal or fixed charge, and the layer was put at the interface by hand. The potentials have no explicit long-range electrostatics. PET-MAD's energies favour large dipoles more than r²SCAN's do, so it probably exaggerates differences between layers. The slab's free faces can set its gap. The melt's height is fixed by an assumed volume for each oxide, which the added thickness mostly repeats.", "note": "This is one small glass. Its step scatters from glass to glass by 0.6 to 1.2 V, depending on the layer, so only the mean of many is a prediction. A state's shares are as the DFT code divides it among the atoms, and another division would give other shares.", "zero_of_the_shifts": "The blank only adds HfO₂ to HfO₂, which should shift nothing, yet its vacuum step lies 0.26 ± 0.05 V from that of the stack with no layer, for an unknown cause. So the zero of these shifts is unsure by about that much, and those from the blank were mostly more negative than the measured ones.", "left_out_of_the_mean_because": "the gap was under 0.2 eV", "r2SCAN": {"vacuum_step_hafnia_less_silica_eV": -0.008, "slab_gap_eV": 0.018, "highest_filled_state_shares": {"O": 0.95, "Si": 0.0, "Hf": 0.03, "Ta": 0.0, "Hg": 0.01}, "lowest_empty_state_shares": {"O": 0.94, "Si": 0.0, "Hf": 0.03, "Ta": 0.01, "Hg": 0.02}, "threshold_shift_V": -1.669, "largest_force_left_eV_per_angstrom": 0.072, "dopants": {"Hg": {"effective_coordination_number": 1.66, "oxygen_bond_angstrom": 2.127, "share_of_its_oxygens_on_Si": 0.57, "share_of_its_oxygens_on_Hf": 0.0}, "Ta": {"effective_coordination_number": 5.04, "oxygen_bond_angstrom": 1.939, "share_of_its_oxygens_on_Si": 0.11, "share_of_its_oxygens_on_Hf": 0.63}}, "Si_O_Si_bridges": 44, "oxygens_on_one_Si": 8, "O_O_bonds": 0}, "structure_from_the_learned_potentials": {"cell_angstrom": [10.5, 10.5, 29.0], "elements": "O O O O Si O O Si Si Si O O Si O O O O Si Si O O O O O Si Si O Si O O O O O Si Si Si O Si Si Si Si O O O O O O Si O O O O O O O O O O Si Si Si O O Si O O Si O O O Si O O O Hf O O Hf O O O Hf O O Hf O Hf Hf O O O O Hf Hf Hf O O O Hf Hf O O O O O O O Hf Hf Hf Hf O O Hf Hf O O O O Hf O O Hf Hf O Hf O Hf O O O Hf O O O O O O Hf O O O O O Ta O Ta Hg Hg O O O O O O O Ta O O Ta O Hg O O Hg O", "tags": "0100101111100111011011101001101010000000011100100110101000010000011011102121121212222122211211122112222222111111122211111211211212121212222212111111111111111111111111", "positions_angstrom": [[6.782, 2.084, 7.248], [9.774, 6.689, 10.095], [2.41, 1.189, 8.046], [6.141, 0.869, 5.009], [10.377, 5.232, 14.288], [6.708, 7.78, 6.277], [5.669, 7.558, 11.584], [0.143, 1.252, 11.217], [10.209, 5.129, 9.528], [6.779, 8.747, 11.864], [2.932, 3.828, 12.025], [4.824, 8.987, 5.13], [7.979, 6.825, 6.695], [5.007, 2.168, 11.726], [4.642, 6.192, 9.577], [1.113, 4.847, 10.315], [10.348, 5.186, 7.93], [2.562, 0.329, 9.443], [8.302, 7.321, 9.633], [9.706, 1.882, 7.651], [1.576, 0.847, 10.593], [7.382, 8.597, 13.303], [7.19, 6.177, 9.985], [5.014, 4.557, 7.446], [5.32, 0.835, 10.841], [10.426, 5.354, 6.315], [1.465, 5.712, 5.863], [1.355, 4.106, 11.762], [2.168, 9.304, 9.056], [2.702, 5.34, 8.141], [9.033, 4.132, 9.972], [10.083, 3.88, 5.758], [0.418, 2.776, 11.728], [9.359, 0.531, 8.485], [7.016, 2.098, 5.636], [4.957, 0.007, 5.737], [5.346, 5.989, 5.187], [6.513, 0.741, 8.105], [1.21, 9.049, 7.769], [5.143, 7.518, 5.797], [9.977, 2.309, 6.104], [7.913, 8.559, 10.606], [10.186, 0.414, 12.49], [6.094, 3.064, 15.252], [9.336, 6.486, 5.82], [7.905, 10.429, 8.124], [3.982, 0.255, 10.161], [2.366, 6.455, 7.014], [0.948, 1.643, 5.77], [6.076, 10.197, 11.66], [6.222, 1.269, 9.582], [7.331, 5.355, 6.884], [0.036, 6.722, 14.799], [8.602, 1.874, 5.296], [4.085, 3.611, 9.722], [1.222, 7.476, 7.559], [6.362, 3.542, 5.235], [3.753, 7.246, 6.66], [2.174, 0.802, 6.45], [5.748, 6.196, 10.752], [5.979, 4.816, 6.165], [10.334, 9.829, 8.044], [5.356, 10.391, 7.334], [4.13, 4.898, 8.762], [1.809, 9.721, 6.421], [0.803, 5.12, 12.876], [4.38, 3.606, 11.331], [3.577, 0.885, 5.629], [9.549, 0.967, 10.04], [5.455, 4.824, 11.612], [10.042, 0.357, 14.151], [8.545, 7.534, 8.015], [7.659, 5.532, 22.165], [9.151, 4.146, 20.406], [2.407, 6.651, 22.462], [7.27, 7.038, 18.338], [2.539, 6.761, 20.386], [9.409, 1.4, 22.463], [2.362, 8.221, 15.977], [7.657, 8.058, 21.973], [0.95, 0.974, 17.662], [4.157, 4.067, 23.562], [4.149, 2.811, 21.978], [5.908, 8.024, 23.924], [2.407, 1.402, 22.463], [4.141, 9.458, 17.937], [5.909, 6.65, 22.456], [4.157, 9.316, 23.56], [2.41, 5.217, 23.991], [8.996, 2.924, 16.244], [7.717, 10.203, 18.317], [0.654, 8.057, 21.975], [5.764, 0.311, 18.264], [0.563, 4.403, 19.838], [3.978, 8.338, 19.712], [5.911, 5.216, 23.985], [0.656, 2.808, 21.98], [4.376, 1.74, 18.359], [4.527, 5.06, 19.534], [5.909, 1.4, 22.461], [9.408, 2.772, 23.933], [2.405, 8.024, 23.931], [5.908, 10.464, 23.988], [2.409, 10.466, 23.989], [4.157, 0.285, 22.169], [7.657, 2.808, 21.977], [6.23, 4.106, 20.166], [7.71, 5.698, 19.827], [7.719, 2.717, 19.71], [0.636, 7.663, 19.731], [2.573, 2.296, 18.496], [5.762, 9.318, 19.901], [5.567, 7.901, 15.939], [0.658, 9.313, 23.56], [7.658, 9.312, 23.558], [9.409, 10.463, 23.99], [5.788, 6.535, 20.429], [0.549, 4.277, 15.363], [2.735, 4.033, 19.581], [7.301, 9.359, 15.2], [9.356, 6.729, 20.432], [7.658, 0.283, 22.171], [0.208, 8.244, 16.067], [0.571, 0.108, 19.413], [9.407, 8.021, 23.928], [7.801, 9.85, 20.175], [5.86, 10.398, 16.203], [7.66, 4.066, 23.558], [2.096, 9.237, 19.848], [9.407, 5.215, 23.987], [6.906, 2.166, 17.876], [0.658, 4.064, 23.564], [0.355, 3.228, 18.337], [5.907, 2.775, 23.929], [8.492, 0.338, 14.56], [0.658, 0.281, 22.17], [0.66, 5.53, 22.171], [2.407, 2.775, 23.935], [9.41, 6.649, 22.458], [4.149, 8.06, 21.975], [9.228, 1.235, 20.266], [4.157, 5.534, 22.17], [2.327, 2.981, 16.601], [0.388, 8.71, 18.019], [6.014, 6.49, 17.113], [4.347, 6.834, 18.38], [0.462, 2.659, 16.38], [2.658, 8.629, 13.034], [0.699, 7.734, 11.69], [3.123, 0.443, 15.695], [8.696, 8.442, 16.105], [0.341, 9.533, 14.579], [0.586, 5.947, 18.717], [6.434, 1.198, 20.28], [5.316, 4.711, 17.692], [9.724, 9.252, 20.192], [3.881, 9.269, 15.952], [7.129, 5.47, 16.014], [1.96, 1.364, 20.214], [7.294, 3.59, 16.601], [4.318, 9.138, 14.009], [4.427, 1.993, 15.465], [8.856, 4.791, 13.861], [7.977, 4.392, 18.313], [8.635, 4.37, 11.952], [0.36, 1.582, 14.801]]}, "structure_after_r2SCAN": {"cell_angstrom": [10.5, 10.5, 29.0], "elements": "O O O O Si O O Si Si Si O O Si O O O O Si Si O O O O O Si Si O Si O O O O O Si Si Si O Si Si Si Si O O O O O O Si O O O O O O O O O O Si Si Si O O Si O O Si O O O Si O O O Hf O O Hf O O O Hf O O Hf O Hf Hf O O O O Hf Hf Hf O O O Hf Hf O O O O O O O Hf Hf Hf Hf O O Hf Hf O O O O Hf O O Hf Hf O Hf O Hf O O O Hf O O O O O O Hf O O O O O Ta O Ta Hg Hg O O O O O O O Ta O O Ta O Hg O O Hg O", "tags": "0100101111100111011011101001101010000000011100100110101000010000011011102121121212222122211211122112222222111111122211111211211212121212222212111111111111111111111111", "positions_angstrom": [[6.782, 2.084, 7.248], [9.771, 6.632, 10.089], [2.41, 1.189, 8.046], [6.141, 0.869, 5.009], [10.447, 5.161, 14.25], [6.708, 7.78, 6.277], [5.708, 7.524, 11.591], [0.162, 1.206, 11.196], [10.197, 5.079, 9.522], [6.818, 8.716, 11.854], [2.952, 3.764, 11.988], [4.824, 8.987, 5.13], [7.979, 6.825, 6.695], [5.032, 2.14, 11.72], [4.63, 6.186, 9.593], [1.108, 4.778, 10.289], [10.348, 5.186, 7.93], [2.587, 0.313, 9.43], [8.314, 7.286, 9.628], [9.706, 1.882, 7.651], [1.593, 0.824, 10.567], [7.452, 8.562, 13.286], [7.187, 6.15, 9.944], [5.014, 4.557, 7.446], [5.345, 0.805, 10.84], [10.426, 5.354, 6.315], [1.465, 5.712, 5.863], [1.375, 4.039, 11.728], [2.2, 9.292, 9.03], [2.702, 5.34, 8.141], [9.015, 4.078, 9.942], [10.083, 3.88, 5.758], [0.425, 2.722, 11.721], [9.359, 0.531, 8.485], [7.016, 2.098, 5.636], [4.957, 0.007, 5.737], [5.346, 5.989, 5.187], [6.513, 0.741, 8.105], [1.21, 9.049, 7.769], [5.143, 7.518, 5.797], [9.977, 2.309, 6.104], [7.935, 8.528, 10.598], [10.232, 0.324, 12.446], [6.229, 2.89, 15.138], [9.336, 6.486, 5.82], [7.905, 10.429, 8.124], [4.005, 0.234, 10.154], [2.366, 6.455, 7.014], [0.948, 1.643, 5.77], [6.104, 10.162, 11.65], [6.233, 1.264, 9.584], [7.331, 5.355, 6.884], [0.091, 6.679, 14.686], [8.602, 1.874, 5.296], [4.105, 3.592, 9.7], [1.222, 7.476, 7.559], [6.362, 3.542, 5.235], [3.753, 7.246, 6.66], [2.174, 0.802, 6.45], [5.766, 6.171, 10.742], [5.979, 4.816, 6.165], [10.334, 9.829, 8.044], [5.356, 10.391, 7.334], [4.13, 4.898, 8.762], [1.809, 9.721, 6.421], [0.859, 5.048, 12.855], [4.406, 3.573, 11.306], [3.577, 0.885, 5.629], [9.548, 0.951, 10.038], [5.47, 4.795, 11.597], [10.156, 0.295, 14.096], [8.545, 7.534, 8.015], [7.833, 5.42, 22.042], [9.302, 4.024, 20.276], [2.581, 6.539, 22.338], [7.416, 6.9, 18.199], [2.738, 6.654, 20.26], [9.583, 1.288, 22.34], [2.506, 8.086, 15.904], [7.831, 7.946, 21.85], [1.077, 0.882, 17.535], [4.331, 3.956, 23.438], [4.323, 2.699, 21.855], [6.082, 7.912, 23.801], [2.581, 1.29, 22.34], [4.292, 9.322, 17.853], [6.083, 6.538, 22.333], [4.331, 9.205, 23.436], [2.584, 5.105, 23.868], [9.11, 2.792, 16.175], [7.868, 10.061, 18.194], [0.828, 7.946, 21.852], [5.901, 0.205, 18.187], [0.759, 4.183, 19.863], [4.155, 8.188, 19.627], [6.085, 5.104, 23.862], [0.83, 2.696, 21.857], [4.52, 1.629, 18.21], [4.692, 4.924, 19.478], [6.083, 1.288, 22.338], [9.582, 2.66, 23.81], [2.579, 7.912, 23.808], [6.082, 10.352, 23.865], [2.583, 10.354, 23.866], [4.331, 0.173, 22.046], [7.831, 2.696, 21.854], [6.403, 3.993, 20.077], [7.862, 5.601, 19.712], [7.869, 2.6, 19.614], [0.808, 7.525, 19.65], [2.733, 2.209, 18.366], [5.93, 9.201, 19.793], [5.713, 7.808, 15.863], [0.832, 9.201, 23.437], [7.832, 9.2, 23.435], [9.583, 10.351, 23.867], [5.948, 6.44, 20.295], [0.633, 4.273, 15.386], [2.912, 3.904, 19.485], [7.446, 9.281, 15.18], [9.493, 6.632, 20.298], [7.832, 0.171, 22.048], [0.358, 8.158, 15.957], [0.724, 0.013, 19.306], [9.581, 7.909, 23.804], [7.964, 9.718, 20.087], [5.964, 10.322, 16.114], [7.834, 3.954, 23.435], [2.266, 9.129, 19.71], [9.581, 5.103, 23.864], [7.049, 2.03, 17.787], [0.832, 3.953, 23.441], [0.555, 3.113, 18.257], [6.081, 2.664, 23.806], [8.622, 0.26, 14.559], [0.832, 0.17, 22.047], [0.834, 5.418, 22.048], [2.581, 2.663, 23.812], [9.584, 6.537, 22.335], [4.323, 7.948, 21.852], [9.395, 1.114, 20.131], [4.331, 5.422, 22.047], [2.486, 2.86, 16.454], [0.573, 8.576, 17.937], [6.127, 6.355, 17.022], [4.508, 6.683, 18.269], [0.596, 2.596, 16.281], [2.762, 8.586, 12.934], [0.796, 7.684, 11.577], [3.254, 0.307, 15.606], [8.863, 8.366, 16.083], [0.494, 9.494, 14.532], [0.78, 5.753, 18.754], [6.602, 1.047, 20.147], [5.492, 4.554, 17.621], [9.895, 9.127, 20.061], [4.034, 9.121, 15.874], [7.223, 5.321, 15.899], [2.105, 1.271, 20.073], [7.405, 3.457, 16.504], [4.438, 9.052, 13.929], [4.536, 1.869, 15.358], [8.94, 4.657, 13.861], [8.13, 4.27, 18.211], [8.682, 4.3, 11.934], [0.476, 1.557, 14.684]]}, "run_times": ["melt and quench of 2 cells with the learned potential PET-MAD, 64 runs (166 atoms): 2,967 to 5,848 s each on 4 vCPUs (AMD EPYC, Intel Xeon).", "r²SCAN relaxation, 120 runs (166 atoms): 178 to 1,209 s each on 16 vCPUs (AMD EPYC, Intel Xeon).", "HSE06 single point, 3 runs (166 atoms): 631 to 930 s each on 16 vCPUs (AMD EPYC, Intel Xeon)."]}